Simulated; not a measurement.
{"material": "amorphous SiO₂/largely crystalline HfO₂ with an oxide layer of 75% Na and 25% Li", "family": "dipole layers between amorphous silica and largely crystalline hafnia", "design": {"dopant": "Li", "codopant": "Na", "share": 75}, "added_cations_1e14_per_cm2": {"Li": 1.81, "Na": 5.44}, "method": "Learned potentials made this structure. NEP89 quenched the two films, and PET-MAD relaxed them, and then, with every mass set to 25 u, melted the middle of the stack at 5000 K, held it at 3200 K for 4.5 ps, cooled it to 1400 K in 9 ps and then to 100 K, and relaxed it. r²SCAN at 500 eV (PAW, Γ point, dipole correction) then relaxed it for up to 12 steps, towards 0.12 eV/Å. Atoms tagged 0 stayed where the potentials put them, and those tagged 2 moved as one body. The undoped stacks' and crystalline oxides' values were calculated beforehand in the DFT code, with the same PAW files. A threshold shift is the vacuum step of a blank, which is the same stack with a layer of HfO₂, less this stack's.", "check_against_measurements": "This method missed its check: for six elements, differences between mean shifts were 0.32 V off, where 0.25 was allowed and predicting no change gives 0.44. That supports a large change's direction, and not its size. The other quantities are unchecked. No measured shift was compared for Li. No measured shift was compared for Na.", "limits": "There is no silicon channel, gate metal or fixed charge, and the layer was put at the interface by hand. The potentials have no explicit long-range electrostatics. PET-MAD's energies favour large dipoles more than r²SCAN's do, so it probably exaggerates differences between layers. The slab's free faces can set its gap. The melt's height is fixed by an assumed volume for each oxide, which the added thickness mostly repeats.", "note": "This is one small glass. Its step scatters from glass to glass by 0.6 to 1.2 V, depending on the layer, so only the mean of many is a prediction. A state's shares are as the DFT code divides it among the atoms, and another division would give other shares.", "zero_of_the_shifts": "The blank only adds HfO₂ to HfO₂, which should shift nothing, yet its vacuum step lies 0.26 ± 0.05 V from that of the stack with no layer, for an unknown cause. So the zero of these shifts is unsure by about that much, and those from the blank were mostly more negative than the measured ones.", "threshold_shift_of_all_cells_V": {"mean": -1.454, "standard_error": 0.088, "cells": 125, "mean_from_the_stack_with_no_layer": -1.189}, "r2SCAN": {"vacuum_step_hafnia_less_silica_eV": -1.149, "slab_gap_eV": 4.383, "highest_filled_state_shares": {"O": 0.94, "Si": 0.0, "Hf": 0.05, "Na": 0.0, "Li": 0.0}, "lowest_empty_state_shares": {"O": 0.4, "Si": 0.0, "Hf": 0.6, "Na": 0.0, "Li": 0.0}, "threshold_shift_V": -0.628, "largest_force_left_eV_per_angstrom": 0.088, "dopants": {"Li": {"effective_coordination_number": 2.83, "oxygen_bond_angstrom": 1.921, "share_of_its_oxygens_on_Si": 1.0, "share_of_its_oxygens_on_Hf": 0.2}, "Na": {"effective_coordination_number": 4.08, "oxygen_bond_angstrom": 2.392, "share_of_its_oxygens_on_Si": 0.58, "share_of_its_oxygens_on_Hf": 0.62}}, "Si_O_Si_bridges": 40, "oxygens_on_one_Si": 16, "O_O_bonds": 0}, "structure_from_the_learned_potentials": {"cell_angstrom": [10.5, 10.5, 28.0], "elements": "O O Si O Si Si Si O O O O Si O O O O O O O Si O Si O Si O Si Si O O Si O Si O O O O O Si O O Si O Si Si O O Si O O O O Si Si O O O Si O Si O O O O O O O O Si O Si Si O O O O O Hf O O Hf Hf Hf O O Hf O O O O O Hf O O Hf Hf Hf Hf O O O O O Hf O Hf O O O Hf O O O O O O O Hf Hf Hf Hf Hf O Hf Hf O O O O O O Hf O O Hf O O O Hf O O Hf O O O Na Li O Na Na O Na Na Na O O Li", "tags": "101011100100100101101010100100100100001110111010000001001110011101100010112121111111211222211212121111211221211222221111112121111111211112211111111111111111", "positions_angstrom": [[3.531, 1.424, 9.873], [4.858, 1.587, 7.469], [4.945, 6.797, 9.329], [4.294, 5.002, 6.548], [0.464, 6.751, 11.18], [3.122, 1.962, 11.391], [1.562, 1.242, 15.585], [9.667, 4.363, 5.952], [8.791, 8.791, 8.095], [1.603, 1.525, 11.637], [9.619, 6.216, 7.615], [8.195, 3.984, 6.573], [4.218, 5.63, 10.138], [8.882, 0.385, 5.001], [7.023, 5.058, 6.217], [10.02, 3.18, 10.172], [2.601, 3.229, 5.736], [4.255, 1.304, 12.352], [7.624, 2.136, 10.414], [2.325, 1.642, 5.837], [1.168, 6.492, 14.328], [7.65, 1.052, 5.846], [9.763, 2.858, 18.062], [9.894, 7.629, 8.352], [2.669, 8.434, 13.997], [5.708, 5.776, 6.804], [1.197, 8.036, 6.076], [9.872, 5.841, 11.963], [0.794, 8.129, 7.673], [0.125, 5.529, 6.522], [5.535, 7.971, 10.278], [8.999, 10.402, 8.101], [2.305, 1.253, 7.44], [5.215, 10.022, 14.876], [0.942, 1.291, 5.094], [7.701, 0.554, 7.398], [5.988, 5.991, 8.392], [3.509, 1.893, 8.347], [7.21, 9.915, 10.946], [7.755, 7.293, 11.473], [3.206, 5.243, 11.31], [0.524, 9.231, 5.223], [6.644, 8.452, 11.384], [5.976, 8.641, 14.438], [3.728, 6.02, 12.606], [8.339, 3.732, 8.169], [1.122, 8.022, 13.735], [3.242, 3.494, 8.356], [4.696, 9.592, 6.913], [5.389, 7.23, 6.143], [7.774, 2.646, 5.794], [4.857, 0.524, 6.211], [4.173, 8.086, 6.82], [7.888, 4.774, 10.538], [3.883, 7.493, 8.314], [3.593, 0.827, 5.228], [8.514, 3.449, 9.784], [9.441, 6.604, 17.168], [8.223, 5.75, 11.801], [1.544, 5.079, 7.182], [6.196, 0.616, 5.313], [1.69, 5.711, 10.9], [3.187, 3.623, 11.491], [10.23, 7.372, 9.895], [0.556, 6.672, 5.455], [9.306, 0.351, 9.64], [0.98, 7.986, 12.078], [10.387, 0.167, 5.581], [2.803, 8.039, 5.96], [2.924, 4.26, 6.951], [8.264, 0.688, 10.923], [10.269, 0.291, 7.191], [3.147, 6.064, 16.595], [8.477, 1.101, 20.219], [6.055, 4.474, 21.176], [6.513, 8.081, 17.161], [1.78, 6.221, 22.152], [5.02, 6.176, 19.582], [4.772, 2.088, 16.364], [1.932, 6.375, 18.278], [6.795, 2.909, 16.379], [4.693, 1.355, 14.347], [7.564, 8.883, 14.702], [8.446, 7.937, 20.097], [9.466, 0.972, 21.93], [7.204, 2.477, 18.413], [2.434, 2.781, 20.312], [6.054, 0.974, 21.183], [8.252, 2.722, 22.277], [3.11, 7.972, 22.114], [6.943, 6.227, 20.557], [10.417, 8.931, 14.264], [6.275, 2.598, 14.364], [1.781, 9.718, 22.156], [4.088, 8.021, 20.305], [6.944, 2.723, 20.558], [1.23, 2.792, 18.573], [8.25, 6.216, 22.273], [8.0, 1.199, 16.186], [5.482, 4.64, 16.848], [3.568, 4.408, 14.655], [8.208, 4.273, 16.292], [9.467, 4.472, 21.917], [7.504, 9.937, 18.659], [3.647, 3.766, 16.492], [3.106, 0.97, 22.103], [0.029, 2.714, 21.214], [1.816, 10.369, 16.394], [6.944, 9.724, 20.561], [8.479, 4.476, 20.13], [2.581, 6.263, 20.243], [8.249, 9.718, 22.283], [0.028, 6.22, 21.217], [0.028, 9.718, 21.225], [6.053, 7.974, 21.184], [0.741, 4.467, 22.99], [4.03, 4.416, 20.284], [4.028, 0.972, 20.279], [9.099, 10.169, 15.134], [9.003, 4.822, 18.038], [5.254, 6.619, 17.429], [1.758, 2.592, 16.608], [9.466, 7.972, 21.926], [8.339, 8.048, 17.971], [3.108, 4.474, 22.102], [3.704, 7.84, 18.27], [3.019, 0.991, 18.552], [2.566, 9.613, 20.287], [2.713, 1.52, 14.51], [0.587, 4.86, 18.484], [3.234, 6.451, 14.536], [5.022, 9.75, 19.716], [0.74, 0.972, 22.999], [8.799, 1.017, 18.146], [5.795, 8.568, 12.779], [0.972, 8.046, 18.419], [0.349, 0.806, 18.739], [1.779, 2.719, 22.15], [0.739, 7.967, 22.997], [7.296, 6.124, 18.536], [1.688, 9.93, 18.314], [3.052, 4.266, 18.413], [9.397, 9.633, 16.998], [4.957, 2.719, 19.81], [9.06, 6.067, 14.89], [0.356, 0.834, 12.87], [9.006, 0.835, 12.333], [5.354, 10.166, 17.359], [5.563, 4.638, 13.44], [7.681, 5.168, 13.16], [8.037, 2.856, 13.033], [3.601, 9.324, 12.136], [0.711, 3.755, 11.916], [0.095, 1.154, 14.872], [5.163, 7.314, 15.058], [0.401, 1.587, 10.12]]}, "structure_after_r2SCAN": {"cell_angstrom": [10.5, 10.5, 28.0], "elements": "O O Si O Si Si Si O O O O Si O O O O O O O Si O Si O Si O Si Si O O Si O Si O O O O O Si O O Si O Si Si O O Si O O O O Si Si O O O Si O Si O O O O O O O O Si O Si Si O O O O O Hf O O Hf Hf Hf O O Hf O O O O O Hf O O Hf Hf Hf Hf O O O O O Hf O Hf O O O Hf O O O O O O O Hf Hf Hf Hf Hf O Hf Hf O O O O O O Hf O O Hf O O O Hf O O Hf O O O Na Li O Na Na O Na Na Na O O Li", "tags": "101011100100100101101010100100100100001110111010000001001110011101100010112121111111211222211212121111211221211222221111112121111111211112211111111111111111", "positions_angstrom": [[3.499, 1.432, 9.871], [4.858, 1.587, 7.469], [4.925, 6.774, 9.326], [4.294, 5.002, 6.548], [0.386, 6.769, 11.188], [3.02, 1.99, 11.361], [1.328, 1.348, 15.515], [9.667, 4.363, 5.952], [8.791, 8.791, 8.095], [1.498, 1.55, 11.574], [9.619, 6.216, 7.615], [8.195, 3.984, 6.573], [4.165, 5.622, 10.124], [8.882, 0.385, 5.001], [7.023, 5.058, 6.217], [9.941, 3.201, 10.216], [2.601, 3.229, 5.736], [4.12, 1.315, 12.339], [7.541, 2.155, 10.36], [2.325, 1.642, 5.837], [0.978, 6.587, 14.31], [7.65, 1.052, 5.846], [9.499, 2.958, 18.002], [9.894, 7.629, 8.352], [2.502, 8.52, 13.98], [5.708, 5.776, 6.804], [1.197, 8.036, 6.076], [9.795, 5.85, 11.958], [0.794, 8.129, 7.673], [0.125, 5.529, 6.522], [5.501, 7.952, 10.264], [8.999, 10.402, 8.101], [2.305, 1.253, 7.44], [5.023, 10.079, 14.828], [0.942, 1.291, 5.094], [7.701, 0.554, 7.398], [5.988, 5.991, 8.392], [3.509, 1.893, 8.347], [7.131, 9.93, 10.891], [7.694, 7.329, 11.51], [3.128, 5.271, 11.291], [0.524, 9.231, 5.223], [6.573, 8.479, 11.372], [5.803, 8.705, 14.399], [3.607, 6.09, 12.578], [8.339, 3.732, 8.169], [0.953, 8.12, 13.716], [3.242, 3.494, 8.356], [4.696, 9.592, 6.913], [5.389, 7.23, 6.143], [7.774, 2.646, 5.794], [4.857, 0.524, 6.211], [4.173, 8.086, 6.82], [7.816, 4.811, 10.514], [3.883, 7.493, 8.314], [3.593, 0.827, 5.228], [8.448, 3.472, 9.787], [9.178, 6.704, 17.109], [8.146, 5.772, 11.792], [1.544, 5.079, 7.182], [6.196, 0.616, 5.313], [1.615, 5.745, 10.879], [3.09, 3.65, 11.478], [10.175, 7.387, 9.895], [0.556, 6.672, 5.455], [9.261, 0.373, 9.64], [0.858, 8.038, 12.058], [10.387, 0.167, 5.581], [2.803, 8.039, 5.96], [2.924, 4.26, 6.951], [8.172, 0.711, 10.887], [10.269, 0.291, 7.191], [2.927, 6.146, 16.537], [8.185, 1.203, 20.149], [5.76, 4.572, 21.102], [6.222, 8.189, 17.112], [1.485, 6.319, 22.079], [4.735, 6.272, 19.516], [4.536, 2.171, 16.314], [1.662, 6.481, 18.198], [6.557, 2.995, 16.317], [4.488, 1.415, 14.326], [7.384, 8.952, 14.69], [8.152, 8.03, 20.02], [9.17, 1.07, 21.857], [6.935, 2.578, 18.346], [2.155, 2.869, 20.244], [5.758, 1.072, 21.109], [7.956, 2.82, 22.203], [2.815, 8.07, 22.04], [6.648, 6.325, 20.484], [10.248, 9.045, 14.21], [6.055, 2.669, 14.311], [1.486, 9.816, 22.082], [3.791, 8.123, 20.238], [6.649, 2.821, 20.484], [0.962, 2.898, 18.502], [7.954, 6.314, 22.199], [7.787, 1.301, 16.119], [5.239, 4.722, 16.789], [3.344, 4.48, 14.605], [7.958, 4.367, 16.234], [9.172, 4.571, 21.844], [7.235, 10.038, 18.591], [3.404, 3.847, 16.443], [2.811, 1.068, 22.03], [-0.266, 2.812, 21.14], [1.539, 10.466, 16.323], [6.649, 9.822, 20.487], [8.183, 4.577, 20.058], [2.286, 6.362, 20.173], [7.954, 9.816, 22.21], [-0.267, 6.318, 21.143], [-0.268, 9.816, 21.152], [5.758, 8.072, 21.111], [0.446, 4.565, 22.916], [3.739, 4.514, 20.218], [3.741, 1.073, 20.213], [8.903, 10.269, 15.084], [8.733, 4.915, 17.98], [5.005, 6.696, 17.385], [1.499, 2.689, 16.536], [9.171, 8.07, 21.852], [8.065, 8.151, 17.894], [2.813, 4.572, 22.028], [3.424, 7.931, 18.203], [2.758, 1.077, 18.47], [2.277, 9.714, 20.219], [2.499, 1.6, 14.452], [0.315, 4.964, 18.418], [3.041, 6.521, 14.496], [4.736, 9.846, 19.644], [0.445, 1.07, 22.926], [8.544, 1.117, 18.09], [5.682, 8.636, 12.734], [0.699, 8.144, 18.371], [0.084, 0.905, 18.683], [1.484, 2.817, 22.077], [0.444, 8.065, 22.924], [7.01, 6.224, 18.461], [1.417, 10.03, 18.241], [2.779, 4.361, 18.349], [9.159, 9.728, 16.948], [4.67, 2.818, 19.738], [8.981, 6.063, 14.847], [0.213, 0.877, 12.819], [8.853, 0.863, 12.325], [5.054, 10.253, 17.302], [5.454, 4.784, 13.531], [7.594, 5.175, 13.141], [7.856, 2.865, 13.012], [3.473, 9.357, 12.102], [0.627, 3.775, 11.943], [-0.131, 1.279, 14.79], [4.984, 7.366, 14.974], [0.334, 1.628, 10.066]]}, "run_times": ["melt and quench of 2 cells with the learned potential PET-MAD, 64 runs (156 atoms): 2,071 to 7,393 s each on 4 vCPUs (AMD EPYC, Intel Xeon).", "r²SCAN relaxation, 126 runs (156 atoms): 105 to 1,042 s each on 16 vCPUs (AMD EPYC, Intel Xeon).", "HSE06 single point, 4 runs (156 atoms): 309 to 415 s each on 16 vCPUs (AMD EPYC)."]}